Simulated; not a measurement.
{"material": "amorphous La₀.₉Ba₀.₁O₁.₄₅ on 4H-SiC", "family": "amorphous insulators on GaN and silicon carbide", "design": {"channel": "4H-SiC", "host": "La", "guest": "Ba", "share": 0.1, "nitrogen": 0}, "what": "one periodic stack of amorphous La₀.₉Ba₀.₁O₁.₄₅ and 4H-SiC(0001), with two interfaces", "formula": "Ba3La30C120H24O60Si120", "method": "Quenched from the melt with the learned potential PET-MAD, and partly relaxed in r²SCAN with the channel's inner planes held. The barriers use this stack's line-up, HSE06 edges for the channel, and dielectric-dependent PBE0 edges for the vibrating glass. The channel is two mirrored halves, whose backs are capped with hydrogen and face each other across a gap.", "check_against_measurements": {"summary": "Barriers for holes were compared with 18 photoemission values from three groups, mostly of simple oxides on GaN. A change of insulator within one group's values was 0.63 eV off, against 1.03 eV for predicting no change, but among the metal oxides alone it was hardly better than predicting no change. Barriers for electrons failed the same check (1.6 eV off, no better than no change), and oxynitrides, the interface's own dipole and the other properties are unchecked.", "properties": {"barrier for holes": {"bar": "missed, with an error in a change of 0.63 eV, where 0.5 was allowed and predicting no change gives 1.03", "least_change_taken_as_resolved": "0.65 eV"}}, "failed": {"barrier for electrons": "an error in a change of 1.63 eV, against a bar of 0.50 and 1.60 for predicting no change"}}, "known_limit": "Against 12 measured cases on GaN and SiC, ten of this method's conduction edges were within about 0.8 eV, as often high as low. MgO's was about 3 eV too low, and that of an oxide of Al and Ti 1.5 eV too high. So a change in the barrier for electrons between insulators was no better than predicting none.", "caveats": ["By our own rule, a cell is partly crystallised if its cations' strongest Bragg peak is over half a perfect crystal's. Glassy ones have 0.15 to 0.4 of it, and some lie between.", "The hybrid's gaps of these glasses can miss those of real films by about 2 eV either way. Silica's is 9.9 eV against a measured 8.9 (Afanas'ev and Stesmans, 2000), and MgO's barriers on GaN are 2.3 eV for holes and 0.1 for electrons, against a measured 1.2 and 2.8 (Supardan and colleagues, 2019)."], "caution": "Some of these results are doubtful; see the notes after them.", "quench_ps": 13.8, "partly_crystallised": false, "strongest_bragg_peak_of_the_cations": 0.422, "barriers_ev": {"electrons": -0.847, "holes": 2.651}, "r2scan_gap_at_one_k_point_ev": 1.489, "largest_force_left_ev_angstrom": 0.055, "structure_from_learned_potential": {"lattice_angstrom": [[9.228, 5.328, 0.0], [-9.228, 5.328, 0.0], [0.0, 0.0, 46.396]], "sites_fractional": [["Si", 0.0075, 0.5012, 0.591], ["Si", 0.1625, 0.8303, 0.5909], ["Si", 0.9908, 0.9889, 0.5896], ["Si", 0.1704, 0.3359, 0.5899], ["Si", 0.339, 0.6788, 0.5893], ["Si", 0.3304, 0.1635, 0.5924], ["Si", 0.502, 0.5085, 0.5924], ["Si", 0.6659, 0.8424, 0.5894], ["Si", 0.505, 0.0055, 0.5917], ["Si", 0.6731, 0.3343, 0.5925], ["Si", 0.8339, 0.6654, 0.5901], ["Si", 0.8426, 0.1691, 0.5902], ["C", 0.1679, 0.6685, 0.5765], ["C", 0.3334, 0.9999, 0.5783], ["C", 0.1641, 0.1632, 0.5782], ["C", 0.3364, 0.5055, 0.5775], ["C", 0.5021, 0.841, 0.5756], ["C", 0.5013, 0.3356, 0.5801], ["C", 0.6679, 0.671, 0.5777], ["C", 0.8344, 0.0016, 0.5756], ["C", 0.6723, 0.1696, 0.5778], ["C", 0.8369, 0.4993, 0.5778], ["C", 0.9989, 0.8298, 0.576], ["C", 0.0052, 0.3361, 0.5765], ["Si", 0.1665, 0.6669, 0.5362], ["Si", 0.3333, 0.9999, 0.5371], ["Si", 0.1661, 0.1657, 0.5368], ["Si", 0.3341, 0.5011, 0.5365], ["Si", 0.5003, 0.8351, 0.5358], ["Si", 0.5002, 0.3338, 0.5376], ["Si", 0.6665, 0.6672, 0.5367], ["Si", 0.8334, 0.0003, 0.5358], ["Si", 0.6675, 0.1671, 0.5369], ["Si", 0.8339, 0.4994, 0.5368], ["Si", 0.9998, 0.8326, 0.5359], ["Si", 0.0008, 0.3339, 0.5362], ["C", 0.1667, 0.5, 0.5229], ["C", 0.3333, 0.8333, 0.5229], ["C", 0.1667, 1.0, 0.5229], ["C", 0.3333, 0.3333, 0.5229], ["C", 0.5, 0.6667, 0.5229], ["C", 0.5, 0.1667, 0.5229], ["C", 0.6667, 0.5, 0.5229], ["C", 0.8333, 0.8333, 0.5229], ["C", 0.6667, 1.0, 0.5229], ["C", 0.8333, 0.3333, 0.5229], ["C", 0.0, 0.6667, 0.5229], ["C", 0.0, 0.1667, 0.5229], ["Si", 0.1667, 0.5, 0.4821], ["Si", 0.3333, 0.8333, 0.4821], ["Si", 0.1667, 1.0, 0.4821], ["Si", 0.3333, 0.3333, 0.4821], ["Si", 0.5, 0.6667, 0.4821], ["Si", 0.5, 0.1667, 0.4821], ["Si", 0.6667, 0.5, 0.4821], ["Si", 0.8333, 0.8333, 0.4821], ["Si", 0.6667, 1.0, 0.4821], ["Si", 0.8333, 0.3333, 0.4821], ["Si", 0.0, 0.6667, 0.4821], ["Si", 0.0, 0.1667, 0.4821], ["C", 0.1667, 0.6667, 0.4685], ["C", 0.3333, 0.0, 0.4685], ["C", 0.1667, 0.1667, 0.4685], ["C", 0.3333, 0.5, 0.4685], ["C", 0.5, 0.8333, 0.4685], ["C", 0.5, 0.3333, 0.4685], ["C", 0.6667, 0.6667, 0.4685], ["C", 0.8333, 0.0, 0.4685], ["C", 0.6667, 0.1667, 0.4685], ["C", 0.8333, 0.5, 0.4685], ["C", 0.0, 0.8333, 0.4685], ["C", 0.0, 0.3333, 0.4685], ["Si", 0.1667, 0.6667, 0.4278], ["Si", 0.3333, 0.0, 0.4278], ["Si", 0.1667, 0.1667, 0.4278], ["Si", 0.3333, 0.5, 0.4278], ["Si", 0.5, 0.8333, 0.4278], ["Si", 0.5, 0.3333, 0.4278], ["Si", 0.6667, 0.6667, 0.4278], ["Si", 0.8333, 0.0, 0.4278], ["Si", 0.6667, 0.1667, 0.4278], ["Si", 0.8333, 0.5, 0.4278], ["Si", 0.0, 0.8333, 0.4278], ["Si", 0.0, 0.3333, 0.4278], ["C", 1.0, 0.5, 0.4144], ["C", 0.1667, 0.8333, 0.4144], ["C", 0.0, 0.0, 0.4144], ["C", 0.1667, 0.3333, 0.4144], ["C", 0.3333, 0.6667, 0.4144], ["C", 0.3333, 0.1667, 0.4144], ["C", 0.5, 0.5, 0.4144], ["C", 0.6667, 0.8333, 0.4144], ["C", 0.5, 1.0, 0.4144], ["C", 0.6667, 0.3333, 0.4144], ["C", 0.8333, 0.6667, 0.4144], ["C", 0.8333, 0.1667, 0.4144], ["Si", 1.0, 0.5, 0.3736], ["Si", 0.1667, 0.8333, 0.3736], ["Si", 0.0, 0.0, 0.3736], ["Si", 0.1667, 0.3333, 0.3736], ["Si", 0.3333, 0.6667, 0.3736], ["Si", 0.3333, 0.1667, 0.3736], ["Si", 0.5, 0.5, 0.3736], ["Si", 0.6667, 0.8333, 0.3736], ["Si", 0.5, 1.0, 0.3736], ["Si", 0.6667, 0.3333, 0.3736], ["Si", 0.8333, 0.6667, 0.3736], ["Si", 0.8333, 0.1667, 0.3736], ["C", 0.1667, 0.6667, 0.36], ["C", 0.3333, 0.0, 0.36], ["C", 0.1667, 0.1667, 0.36], ["C", 0.3333, 0.5, 0.36], ["C", 0.5, 0.8333, 0.36], ["C", 0.5, 0.3333, 0.36], ["C", 0.6667, 0.6667, 0.36], ["C", 0.8333, 0.0, 0.36], ["C", 0.6667, 0.1667, 0.36], ["C", 0.8333, 0.5, 0.36], ["C", 0.0, 0.8333, 0.36], ["C", 0.0, 0.3333, 0.36], ["H", 0.1667, 0.6667, 0.3369], ["H", 0.3333, 0.0, 0.3369], ["H", 0.1667, 0.1667, 0.3369], ["H", 0.3333, 0.5, 0.3369], ["H", 0.5, 0.8333, 0.3369], ["H", 0.5, 0.3333, 0.3369], ["H", 0.6667, 0.6667, 0.3369], ["H", 0.8333, 0.0, 0.3369], ["H", 0.6667, 0.1667, 0.3369], ["H", 0.8333, 0.5, 0.3369], ["H", 0.0, 0.8333, 0.3369], ["H", 0.0, 0.3333, 0.3369], ["Si", 0.0045, 0.5064, 0.0002], ["Si", 0.1693, 0.8358, 0.9985], ["Si", 0.9983, 0.0038, 0.998], ["Si", 0.16, 0.3353, 0.0016], ["Si", 0.337, 0.6649, 0.0014], ["Si", 0.3283, 0.1669, 0.9983], ["Si", 0.4883, 0.4904, 0.0013], ["Si", 0.665, 0.8273, 0.0002], ["Si", 0.5021, 0.9976, 0.9995], ["Si", 0.664, 0.3339, 0.9983], ["Si", 0.836, 0.6675, 0.001], ["Si", 0.8322, 0.1713, 0.9992], ["C", 0.1707, 0.6714, 0.0135], ["C", 0.3343, 0.0016, 0.0119], ["C", 0.1638, 0.1674, 0.013], ["C", 0.3291, 0.4975, 0.0153], ["C", 0.5019, 0.8328, 0.014], ["C", 0.4968, 0.3289, 0.0132], ["C", 0.6633, 0.6603, 0.0133], ["C", 0.8312, 0.0007, 0.0123], ["C", 0.665, 0.1679, 0.0128], ["C", 0.8328, 0.4993, 0.0131], ["C", 0.0024, 0.8374, 0.0126], ["C", 0.9954, 0.3357, 0.0143], ["Si", 0.1674, 0.6679, 0.0542], ["Si", 0.3334, 0.0004, 0.0535], ["Si", 0.1661, 0.1664, 0.0539], ["Si", 0.3326, 0.4995, 0.0551], ["Si", 0.5006, 0.8336, 0.0545], ["Si", 0.4994, 0.332, 0.054], ["Si", 0.666, 0.6654, 0.0542], ["Si", 0.8332, 0.0004, 0.0537], ["Si", 0.6664, 0.1671, 0.0538], ["Si", 0.8329, 0.4993, 0.054], ["Si", 0.001, 0.8346, 0.0538], ["Si", 0.9988, 0.3336, 0.0545], ["C", 0.1667, 0.5, 0.0677], ["C", 0.3333, 0.8333, 0.0677], ["C", 0.1667, 1.0, 0.0677], ["C", 0.3333, 0.3333, 0.0677], ["C", 0.5, 0.6667, 0.0677], ["C", 0.5, 0.1667, 0.0677], ["C", 0.6667, 0.5, 0.0677], ["C", 0.8333, 0.8333, 0.0677], ["C", 0.6667, 1.0, 0.0677], ["C", 0.8333, 0.3333, 0.0677], ["C", 0.0, 0.6667, 0.0677], ["C", 0.0, 0.1667, 0.0677], ["Si", 0.1667, 0.5, 0.1085], ["Si", 0.3333, 0.8333, 0.1085], ["Si", 0.1667, 1.0, 0.1085], ["Si", 0.3333, 0.3333, 0.1085], ["Si", 0.5, 0.6667, 0.1085], ["Si", 0.5, 0.1667, 0.1085], ["Si", 0.6667, 0.5, 0.1085], ["Si", 0.8333, 0.8333, 0.1085], ["Si", 0.6667, 1.0, 0.1085], ["Si", 0.8333, 0.3333, 0.1085], ["Si", 0.0, 0.6667, 0.1085], ["Si", 0.0, 0.1667, 0.1085], ["C", 0.1667, 0.6667, 0.1221], ["C", 0.3333, 0.0, 0.1221], ["C", 0.1667, 0.1667, 0.1221], ["C", 0.3333, 0.5, 0.1221], ["C", 0.5, 0.8333, 0.1221], ["C", 0.5, 0.3333, 0.1221], ["C", 0.6667, 0.6667, 0.1221], ["C", 0.8333, 0.0, 0.1221], ["C", 0.6667, 0.1667, 0.1221], ["C", 0.8333, 0.5, 0.1221], ["C", 0.0, 0.8333, 0.1221], ["C", 0.0, 0.3333, 0.1221], ["Si", 0.1667, 0.6667, 0.1628], ["Si", 0.3333, 0.0, 0.1628], ["Si", 0.1667, 0.1667, 0.1628], ["Si", 0.3333, 0.5, 0.1628], ["Si", 0.5, 0.8333, 0.1628], ["Si", 0.5, 0.3333, 0.1628], ["Si", 0.6667, 0.6667, 0.1628], ["Si", 0.8333, 0.0, 0.1628], ["Si", 0.6667, 0.1667, 0.1628], ["Si", 0.8333, 0.5, 0.1628], ["Si", 0.0, 0.8333, 0.1628], ["Si", 0.0, 0.3333, 0.1628], ["C", 1.0, 0.5, 0.1763], ["C", 0.1667, 0.8333, 0.1763], ["C", 0.0, 0.0, 0.1763], ["C", 0.1667, 0.3333, 0.1763], ["C", 0.3333, 0.6667, 0.1763], ["C", 0.3333, 0.1667, 0.1763], ["C", 0.5, 0.5, 0.1763], ["C", 0.6667, 0.8333, 0.1763], ["C", 0.5, 1.0, 0.1763], ["C", 0.6667, 0.3333, 0.1763], ["C", 0.8333, 0.6667, 0.1763], ["C", 0.8333, 0.1667, 0.1763], ["Si", 1.0, 0.5, 0.2171], ["Si", 0.1667, 0.8333, 0.2171], ["Si", 0.0, 0.0, 0.2171], ["Si", 0.1667, 0.3333, 0.2171], ["Si", 0.3333, 0.6667, 0.2171], ["Si", 0.3333, 0.1667, 0.2171], ["Si", 0.5, 0.5, 0.2171], ["Si", 0.6667, 0.8333, 0.2171], ["Si", 0.5, 1.0, 0.2171], ["Si", 0.6667, 0.3333, 0.2171], ["Si", 0.8333, 0.6667, 0.2171], ["Si", 0.8333, 0.1667, 0.2171], ["C", 0.1667, 0.6667, 0.2307], ["C", 0.3333, 0.0, 0.2307], ["C", 0.1667, 0.1667, 0.2307], ["C", 0.3333, 0.5, 0.2307], ["C", 0.5, 0.8333, 0.2307], ["C", 0.5, 0.3333, 0.2307], ["C", 0.6667, 0.6667, 0.2307], ["C", 0.8333, 0.0, 0.2307], ["C", 0.6667, 0.1667, 0.2307], ["C", 0.8333, 0.5, 0.2307], ["C", 0.0, 0.8333, 0.2307], ["C", 0.0, 0.3333, 0.2307], ["H", 0.1667, 0.6667, 0.2537], ["H", 0.3333, 0.0, 0.2537], ["H", 0.1667, 0.1667, 0.2537], ["H", 0.3333, 0.5, 0.2537], ["H", 0.5, 0.8333, 0.2537], ["H", 0.5, 0.3333, 0.2537], ["H", 0.6667, 0.6667, 0.2537], ["H", 0.8333, 0.0, 0.2537], ["H", 0.6667, 0.1667, 0.2537], ["H", 0.8333, 0.5, 0.2537], ["H", 0.0, 0.8333, 0.2537], ["H", 0.0, 0.3333, 0.2537], ["La", 0.2436, 0.694, 0.9328], ["O", 0.5133, 0.021, 0.627], ["La", 0.2458, 0.9552, 0.8051], ["O", 0.9624, 0.9559, 0.6244], ["La", 0.3287, 0.6305, 0.7986], ["O", 0.1436, 0.3431, 0.967], ["La", 0.7072, 0.7416, 0.6547], ["O", 0.2804, 0.415, 0.697], ["O", 0.7867, 0.9723, 0.7717], ["O", 0.8845, 0.3818, 0.6883], ["O", 0.1196, 0.4076, 0.8033], ["O", 0.4583, 0.5037, 0.9007], ["La", 0.938, 0.476, 0.7925], ["O", 0.3193, 0.1545, 0.6283], ["La", 0.0431, 0.1617, 0.7931], ["O", 0.2977, 0.2019, 0.8025], ["O", 0.5045, 0.526, 0.6284], ["O", 0.1802, 0.0332, 0.688], ["La", 0.1798, 0.7422, 0.7344], ["O", 0.7239, 0.7355, 0.8451], ["La", 0.4751, 0.5931, 0.729], ["La", 0.7012, 0.9837, 0.933], ["O", 0.2095, 0.7046, 0.6841], ["La", 0.9476, 0.9807, 0.8643], ["O", 0.3372, 0.5681, 0.8467], ["O", 0.8306, 0.1822, 0.9637], ["La", 0.5129, 0.3429, 0.6579], ["Ba", 0.3814, 0.342, 0.8534], ["O", 0.6169, 0.358, 0.8385], ["O", 0.9117, 0.4399, 0.8454], ["O", 0.8297, 0.6574, 0.6252], ["La", 0.0849, 0.1331, 0.6538], ["O", 0.1409, 0.1999, 0.8843], ["O", 0.4024, 0.7486, 0.7514], ["O", 0.3276, 0.9951, 0.7568], ["O", 0.8677, 0.1721, 0.6249], ["La", 0.697, 0.1909, 0.8474], ["O", 0.1546, 0.7136, 0.7908], ["O", 0.8992, 0.1538, 0.8393], ["O", 0.0319, 0.8275, 0.8805], ["O", 0.8461, 0.673, 0.9656], ["La", 0.5496, 0.369, 0.7873], ["O", 0.3515, 0.7072, 0.624], ["La", 0.2509, 0.3164, 0.9321], ["La", 0.5842, 0.0142, 0.7659], ["O", 0.9586, 0.7034, 0.715], ["O", 0.3169, 0.1695, 0.9627], ["O", 0.521, 0.3927, 0.7364], ["O", 0.0081, 0.9413, 0.8142], ["O", 0.7027, 0.2689, 0.772], ["La", 0.244, 0.5387, 0.6549], ["O", 0.8112, 0.557, 0.9098], ["La", 0.9525, 0.6083, 0.6608], ["La", 0.6411, 0.5968, 0.9374], ["La", 0.762, 0.7665, 0.7964], ["O", 0.9955, 0.0076, 0.9623], ["O", 0.9097, 0.1162, 0.688], ["O", 0.6584, 0.8614, 0.6239], ["O", 0.3509, 0.6563, 0.9666], ["O", 0.1738, 0.8383, 0.9621], ["O", 0.4652, 0.8467, 0.9056], ["Ba", 0.4675, 0.1222, 0.9291], ["O", 0.105, 0.1745, 0.7443], ["La", 0.5295, 0.7197, 0.8755], ["O", 0.6427, 0.7659, 0.7022], ["O", 0.7934, 0.58, 0.7785], ["O", 0.1445, 0.8177, 0.626], ["O", 0.51, 0.9871, 0.9642], ["O", 0.6615, 0.3382, 0.9625], ["O", 0.027, 0.5029, 0.6263], ["La", 0.9939, 0.8402, 0.932], ["O", 0.0217, 0.5267, 0.9652], ["O", 0.4935, 0.9873, 0.8115], ["La", 0.0427, 0.3243, 0.7169], ["O", 0.6635, 0.8083, 0.965], ["La", 0.315, 0.1661, 0.7262], ["La", 0.3209, 0.9415, 0.659], ["La", 0.8671, 0.382, 0.9312], ["O", 0.4585, 0.4657, 0.9664], ["O", 0.6833, 0.3333, 0.6283], ["La", 0.7769, 0.4693, 0.7245], ["O", 0.017, 0.4912, 0.7447], ["O", 0.7054, 0.5308, 0.6802], ["O", 0.1054, 0.4763, 0.9065], ["O", 0.5091, 0.1581, 0.687], ["O", 0.7737, 0.8446, 0.9043], ["O", 0.5153, 0.5822, 0.7833], ["Ba", 0.9045, 0.9173, 0.7224], ["La", 0.7308, 0.1639, 0.6613], ["O", 0.7145, 0.1839, 0.8965], ["La", 0.0894, 0.3903, 0.8608], ["La", 0.8386, 0.6004, 0.8637], ["O", 0.1805, 0.3401, 0.6253]]}, "structure_after_r2scan": {"lattice_angstrom": [[9.228, 5.328, 0.0], [-9.228, 5.328, 0.0], [0.0, 0.0, 46.396]], "sites_fractional": [["Si", 0.0082, 0.4991, 0.5905], ["Si", 0.1598, 0.8276, 0.5904], ["Si", 0.989, 0.987, 0.5892], ["Si", 0.1678, 0.3321, 0.59], ["Si", 0.3373, 0.6784, 0.5896], ["Si", 0.328, 0.1599, 0.5922], ["Si", 0.5, 0.5059, 0.5927], ["Si", 0.6653, 0.8415, 0.5899], ["Si", 0.5034, 0.0037, 0.5912], ["Si", 0.6751, 0.3329, 0.5922], ["Si", 0.8338, 0.6635, 0.5903], ["Si", 0.8415, 0.1677, 0.5897], ["C", 0.1674, 0.6674, 0.5762], ["C", 0.3319, 0.9976, 0.5781], ["C", 0.1631, 0.1612, 0.578], ["C", 0.3346, 0.5038, 0.5781], ["C", 0.5015, 0.839, 0.5758], ["C", 0.5009, 0.3336, 0.5807], ["C", 0.667, 0.6693, 0.5784], ["C", 0.8327, 0.9998, 0.5755], ["C", 0.6711, 0.1677, 0.5775], ["C", 0.8374, 0.4985, 0.5777], ["C", 0.9972, 0.8282, 0.5758], ["C", 0.0043, 0.3338, 0.5762], ["Si", 0.1666, 0.6668, 0.5361], ["Si", 0.3329, 0.9993, 0.5369], ["Si", 0.1657, 0.1651, 0.5367], ["Si", 0.3337, 0.501, 0.5368], ["Si", 0.5003, 0.8347, 0.5359], ["Si", 0.5002, 0.3334, 0.5377], ["Si", 0.6665, 0.6672, 0.5369], ["Si", 0.8329, 0.9999, 0.5357], ["Si", 0.6675, 0.1668, 0.5367], ["Si", 0.8343, 0.4994, 0.5367], ["Si", 0.9994, 0.8321, 0.5359], ["Si", 0.0007, 0.3335, 0.536], ["C", 0.1667, 0.5, 0.5229], ["C", 0.3333, 0.8333, 0.5229], ["C", 0.1667, 1.0, 0.5229], ["C", 0.3333, 0.3333, 0.5229], ["C", 0.5, 0.6667, 0.5229], ["C", 0.5, 0.1667, 0.5229], ["C", 0.6667, 0.5, 0.5229], ["C", 0.8333, 0.8333, 0.5229], ["C", 0.6667, 1.0, 0.5229], ["C", 0.8333, 0.3333, 0.5229], ["C", 0.0, 0.6667, 0.5229], ["C", 0.0, 0.1667, 0.5229], ["Si", 0.1667, 0.5, 0.4821], ["Si", 0.3333, 0.8333, 0.4821], ["Si", 0.1667, 1.0, 0.4821], ["Si", 0.3333, 0.3333, 0.4821], ["Si", 0.5, 0.6667, 0.4821], ["Si", 0.5, 0.1667, 0.4821], ["Si", 0.6667, 0.5, 0.4821], ["Si", 0.8333, 0.8333, 0.4821], ["Si", 0.6667, 1.0, 0.4821], ["Si", 0.8333, 0.3333, 0.4821], ["Si", 0.0, 0.6667, 0.4821], ["Si", 0.0, 0.1667, 0.4821], ["C", 0.1667, 0.6667, 0.4685], ["C", 0.3333, 0.0, 0.4685], ["C", 0.1667, 0.1667, 0.4685], ["C", 0.3333, 0.5, 0.4685], ["C", 0.5, 0.8333, 0.4685], ["C", 0.5, 0.3333, 0.4685], ["C", 0.6667, 0.6667, 0.4685], ["C", 0.8333, 0.0, 0.4685], ["C", 0.6667, 0.1667, 0.4685], ["C", 0.8333, 0.5, 0.4685], ["C", 0.0, 0.8333, 0.4685], ["C", 0.0, 0.3333, 0.4685], ["Si", 0.1667, 0.6667, 0.4278], ["Si", 0.3333, 0.0, 0.4278], ["Si", 0.1667, 0.1667, 0.4278], ["Si", 0.3333, 0.5, 0.4278], ["Si", 0.5, 0.8333, 0.4278], ["Si", 0.5, 0.3333, 0.4278], ["Si", 0.6667, 0.6667, 0.4278], ["Si", 0.8333, 0.0, 0.4278], ["Si", 0.6667, 0.1667, 0.4278], ["Si", 0.8333, 0.5, 0.4278], ["Si", 0.0, 0.8333, 0.4278], ["Si", 0.0, 0.3333, 0.4278], ["C", 1.0, 0.5, 0.4144], ["C", 0.1667, 0.8333, 0.4144], ["C", 0.0, 0.0, 0.4144], ["C", 0.1667, 0.3333, 0.4144], ["C", 0.3333, 0.6667, 0.4144], ["C", 0.3333, 0.1667, 0.4144], ["C", 0.5, 0.5, 0.4144], ["C", 0.6667, 0.8333, 0.4144], ["C", 0.5, 1.0, 0.4144], ["C", 0.6667, 0.3333, 0.4144], ["C", 0.8333, 0.6667, 0.4144], ["C", 0.8333, 0.1667, 0.4144], ["Si", 1.0, 0.5, 0.3736], ["Si", 0.1667, 0.8333, 0.3736], ["Si", 0.0, 0.0, 0.3736], ["Si", 0.1667, 0.3333, 0.3736], ["Si", 0.3333, 0.6667, 0.3736], ["Si", 0.3333, 0.1667, 0.3736], ["Si", 0.5, 0.5, 0.3736], ["Si", 0.6667, 0.8333, 0.3736], ["Si", 0.5, 1.0, 0.3736], ["Si", 0.6667, 0.3333, 0.3736], ["Si", 0.8333, 0.6667, 0.3736], ["Si", 0.8333, 0.1667, 0.3736], ["C", 0.1667, 0.6667, 0.36], ["C", 0.3333, 0.0, 0.36], ["C", 0.1667, 0.1667, 0.36], ["C", 0.3333, 0.5, 0.36], ["C", 0.5, 0.8333, 0.36], ["C", 0.5, 0.3333, 0.36], ["C", 0.6667, 0.6667, 0.36], ["C", 0.8333, 0.0, 0.36], ["C", 0.6667, 0.1667, 0.36], ["C", 0.8333, 0.5, 0.36], ["C", 0.0, 0.8333, 0.36], ["C", 0.0, 0.3333, 0.36], ["H", 0.1667, 0.6667, 0.3369], ["H", 0.3333, 0.0, 0.3369], ["H", 0.1667, 0.1667, 0.3369], ["H", 0.3333, 0.5, 0.3369], ["H", 0.5, 0.8333, 0.3369], ["H", 0.5, 0.3333, 0.3369], ["H", 0.6667, 0.6667, 0.3369], ["H", 0.8333, 0.0, 0.3369], ["H", 0.6667, 0.1667, 0.3369], ["H", 0.8333, 0.5, 0.3369], ["H", 0.0, 0.8333, 0.3369], ["H", 0.0, 0.3333, 0.3369], ["Si", 0.003, 0.5049, 0.0001], ["Si", 0.1697, 0.8342, 0.9992], ["Si", 0.9992, 0.0065, 0.9996], ["Si", 0.1597, 0.3359, 0.0017], ["Si", 0.3365, 0.666, 0.0009], ["Si", 0.3289, 0.1656, 0.9987], ["Si", 0.4893, 0.4912, 0.001], ["Si", 0.6655, 0.8253, 0.0005], ["Si", 0.5006, 0.9985, 0.9989], ["Si", 0.6662, 0.3351, 0.9993], ["Si", 0.8379, 0.6689, 0.0008], ["Si", 0.829, 0.1651, 0.9996], ["C", 0.1696, 0.6691, 0.0136], ["C", 0.3338, 0.0007, 0.0123], ["C", 0.1658, 0.1695, 0.0134], ["C", 0.3298, 0.4987, 0.0148], ["C", 0.5021, 0.8335, 0.0135], ["C", 0.4971, 0.3293, 0.0132], ["C", 0.6642, 0.6591, 0.0134], ["C", 0.8303, 0.9984, 0.0131], ["C", 0.6644, 0.167, 0.0129], ["C", 0.8343, 0.5011, 0.0134], ["C", 0.0033, 0.8383, 0.0128], ["C", 0.9934, 0.3331, 0.0141], ["Si", 0.1673, 0.6673, 0.0542], ["Si", 0.3336, 0.0003, 0.0536], ["Si", 0.1667, 0.167, 0.0541], ["Si", 0.3327, 0.4997, 0.0548], ["Si", 0.5005, 0.8337, 0.0541], ["Si", 0.4993, 0.332, 0.054], ["Si", 0.666, 0.6647, 0.0542], ["Si", 0.8327, 0.9998, 0.054], ["Si", 0.6661, 0.1667, 0.0538], ["Si", 0.8333, 0.4997, 0.0541], ["Si", 0.001, 0.8346, 0.0539], ["Si", 0.9981, 0.3331, 0.0544], ["C", 0.1667, 0.5, 0.0677], ["C", 0.3333, 0.8333, 0.0677], ["C", 0.1667, 1.0, 0.0677], ["C", 0.3333, 0.3333, 0.0677], ["C", 0.5, 0.6667, 0.0677], ["C", 0.5, 0.1667, 0.0677], ["C", 0.6667, 0.5, 0.0677], ["C", 0.8333, 0.8333, 0.0677], ["C", 0.6667, 1.0, 0.0677], ["C", 0.8333, 0.3333, 0.0677], ["C", 0.0, 0.6667, 0.0677], ["C", 0.0, 0.1667, 0.0677], ["Si", 0.1667, 0.5, 0.1085], ["Si", 0.3333, 0.8333, 0.1085], ["Si", 0.1667, 1.0, 0.1085], ["Si", 0.3333, 0.3333, 0.1085], ["Si", 0.5, 0.6667, 0.1085], ["Si", 0.5, 0.1667, 0.1085], ["Si", 0.6667, 0.5, 0.1085], ["Si", 0.8333, 0.8333, 0.1085], ["Si", 0.6667, 1.0, 0.1085], ["Si", 0.8333, 0.3333, 0.1085], ["Si", 0.0, 0.6667, 0.1085], ["Si", 0.0, 0.1667, 0.1085], ["C", 0.1667, 0.6667, 0.1221], ["C", 0.3333, 0.0, 0.1221], ["C", 0.1667, 0.1667, 0.1221], ["C", 0.3333, 0.5, 0.1221], ["C", 0.5, 0.8333, 0.1221], ["C", 0.5, 0.3333, 0.1221], ["C", 0.6667, 0.6667, 0.1221], ["C", 0.8333, 0.0, 0.1221], ["C", 0.6667, 0.1667, 0.1221], ["C", 0.8333, 0.5, 0.1221], ["C", 0.0, 0.8333, 0.1221], ["C", 0.0, 0.3333, 0.1221], ["Si", 0.1667, 0.6667, 0.1628], ["Si", 0.3333, 0.0, 0.1628], ["Si", 0.1667, 0.1667, 0.1628], ["Si", 0.3333, 0.5, 0.1628], ["Si", 0.5, 0.8333, 0.1628], ["Si", 0.5, 0.3333, 0.1628], ["Si", 0.6667, 0.6667, 0.1628], ["Si", 0.8333, 0.0, 0.1628], ["Si", 0.6667, 0.1667, 0.1628], ["Si", 0.8333, 0.5, 0.1628], ["Si", 0.0, 0.8333, 0.1628], ["Si", 0.0, 0.3333, 0.1628], ["C", 1.0, 0.5, 0.1763], ["C", 0.1667, 0.8333, 0.1763], ["C", 0.0, 0.0, 0.1763], ["C", 0.1667, 0.3333, 0.1763], ["C", 0.3333, 0.6667, 0.1763], ["C", 0.3333, 0.1667, 0.1763], ["C", 0.5, 0.5, 0.1763], ["C", 0.6667, 0.8333, 0.1763], ["C", 0.5, 1.0, 0.1763], ["C", 0.6667, 0.3333, 0.1763], ["C", 0.8333, 0.6667, 0.1763], ["C", 0.8333, 0.1667, 0.1763], ["Si", 1.0, 0.5, 0.2171], ["Si", 0.1667, 0.8333, 0.2171], ["Si", 0.0, 0.0, 0.2171], ["Si", 0.1667, 0.3333, 0.2171], ["Si", 0.3333, 0.6667, 0.2171], ["Si", 0.3333, 0.1667, 0.2171], ["Si", 0.5, 0.5, 0.2171], ["Si", 0.6667, 0.8333, 0.2171], ["Si", 0.5, 1.0, 0.2171], ["Si", 0.6667, 0.3333, 0.2171], ["Si", 0.8333, 0.6667, 0.2171], ["Si", 0.8333, 0.1667, 0.2171], ["C", 0.1667, 0.6667, 0.2307], ["C", 0.3333, 0.0, 0.2307], ["C", 0.1667, 0.1667, 0.2307], ["C", 0.3333, 0.5, 0.2307], ["C", 0.5, 0.8333, 0.2307], ["C", 0.5, 0.3333, 0.2307], ["C", 0.6667, 0.6667, 0.2307], ["C", 0.8333, 0.0, 0.2307], ["C", 0.6667, 0.1667, 0.2307], ["C", 0.8333, 0.5, 0.2307], ["C", 0.0, 0.8333, 0.2307], ["C", 0.0, 0.3333, 0.2307], ["H", 0.1667, 0.6667, 0.2537], ["H", 0.3333, 0.0, 0.2537], ["H", 0.1667, 0.1667, 0.2537], ["H", 0.3333, 0.5, 0.2537], ["H", 0.5, 0.8333, 0.2537], ["H", 0.5, 0.3333, 0.2537], ["H", 0.6667, 0.6667, 0.2537], ["H", 0.8333, 0.0, 0.2537], ["H", 0.6667, 0.1667, 0.2537], ["H", 0.8333, 0.5, 0.2537], ["H", 0.0, 0.8333, 0.2537], ["H", 0.0, 0.3333, 0.2537], ["La", 0.2325, 0.6836, 0.9314], ["O", 0.5105, 0.0192, 0.6266], ["La", 0.2359, 0.9035, 0.8049], ["O", 0.9579, 0.9515, 0.6238], ["La", 0.3236, 0.5921, 0.7998], ["O", 0.1403, 0.345, 0.9671], ["La", 0.7046, 0.7328, 0.6541], ["O", 0.2718, 0.3862, 0.6955], ["O", 0.7801, 0.9247, 0.7718], ["O", 0.8706, 0.3502, 0.6876], ["O", 0.1097, 0.3601, 0.8033], ["O", 0.4577, 0.4695, 0.9015], ["La", 0.9265, 0.4236, 0.7929], ["O", 0.3135, 0.1454, 0.6281], ["La", 0.0459, 0.1191, 0.7936], ["O", 0.2883, 0.1545, 0.8053], ["O", 0.4994, 0.5207, 0.6291], ["O", 0.1634, 0.9967, 0.6871], ["La", 0.1646, 0.6983, 0.7349], ["O", 0.7184, 0.69, 0.8459], ["La", 0.4698, 0.5541, 0.7283], ["La", 0.669, 0.9512, 0.9326], ["O", 0.194, 0.677, 0.6836], ["La", 0.9355, 0.9279, 0.8656], ["O", 0.3263, 0.5109, 0.8473], ["O", 0.8188, 0.1604, 0.964], ["La", 0.5147, 0.328, 0.6557], ["Ba", 0.3784, 0.2922, 0.8573], ["O", 0.6058, 0.3024, 0.8399], ["O", 0.9059, 0.3923, 0.8461], ["O", 0.8287, 0.6507, 0.6256], ["La", 0.0885, 0.1197, 0.6535], ["O", 0.133, 0.151, 0.8872], ["O", 0.3818, 0.6926, 0.7509], ["O", 0.3119, 0.9486, 0.7563], ["O", 0.8663, 0.1708, 0.6244], ["La", 0.6969, 0.1459, 0.8486], ["O", 0.1352, 0.6633, 0.7911], ["O", 0.8968, 0.1045, 0.8399], ["O", 0.0111, 0.7728, 0.8862], ["O", 0.8562, 0.6805, 0.9652], ["La", 0.5375, 0.3239, 0.7888], ["O", 0.3475, 0.7097, 0.6244], ["La", 0.2476, 0.3101, 0.9333], ["La", 0.5725, 0.9557, 0.7676], ["O", 0.944, 0.6702, 0.7198], ["O", 0.3171, 0.1639, 0.9629], ["O", 0.5112, 0.3496, 0.738], ["O", 0.0038, 0.891, 0.8149], ["O", 0.6798, 0.2027, 0.7789], ["La", 0.2566, 0.5305, 0.654], ["O", 0.7446, 0.4495, 0.9069], ["La", 0.9418, 0.5791, 0.6599], ["La", 0.6527, 0.5742, 0.9372], ["La", 0.7588, 0.7198, 0.7969], ["O", 0.0005, 0.0211, 0.9641], ["O", 0.8968, 0.0826, 0.687], ["O", 0.6581, 0.8606, 0.6248], ["O", 0.3479, 0.663, 0.9658], ["O", 0.1743, 0.8334, 0.963], ["O", 0.4504, 0.81, 0.9031], ["Ba", 0.4935, 0.1607, 0.9291], ["O", 0.1, 0.1398, 0.744], ["La", 0.5177, 0.6777, 0.8753], ["O", 0.6234, 0.738, 0.7014], ["O", 0.7771, 0.5228, 0.7809], ["O", 0.1375, 0.812, 0.6254], ["O", 0.5046, 0.9941, 0.9633], ["O", 0.6702, 0.3446, 0.9637], ["O", 0.0318, 0.498, 0.6256], ["La", 0.0152, 0.8675, 0.9357], ["O", 0.0152, 0.5227, 0.9648], ["O", 0.4591, 0.879, 0.8106], ["La", 0.0339, 0.2884, 0.7158], ["O", 0.6674, 0.8011, 0.9656], ["La", 0.3114, 0.1251, 0.7245], ["La", 0.3114, 0.9175, 0.6578], ["La", 0.8785, 0.352, 0.9328], ["O", 0.4619, 0.4684, 0.9658], ["O", 0.692, 0.3316, 0.628], ["La", 0.7662, 0.4342, 0.724], ["O", 0.9945, 0.4416, 0.7443], ["O", 0.6986, 0.5141, 0.6814], ["O", 0.1101, 0.4456, 0.9069], ["O", 0.4918, 0.1364, 0.6866], ["O", 0.7544, 0.812, 0.9045], ["O", 0.5106, 0.5454, 0.784], ["Ba", 0.8934, 0.8858, 0.7217], ["La", 0.7214, 0.1333, 0.6598], ["O", 0.7275, 0.1478, 0.8964], ["La", 0.0831, 0.3424, 0.8616], ["La", 0.8244, 0.5454, 0.8652], ["O", 0.1764, 0.3301, 0.6255]]}, "definitions": "The barrier for holes is the channel's valence edge less the insulator's, and that for electrons is the insulator's conduction edge less the channel's. By our own rule, the glass's valence edge passes over one filled level for every 20 anions, which in oxides usually puts it 0.2 to 0.7 eV under the highest, and with nitrogen can put it further. Its conduction edge passes over up to as many empty levels that are spread over fewer than ten atoms.", "notes_on_the_results": {"caveats": ["Half or more of this design's stacks partly crystallised, so its mean barriers aren't those of a wholly amorphous insulator."]}, "run_times": ["r²SCAN and HSE06 on the channel's crystal (8 atoms): 8 s on 16 vCPUs (Intel Xeon).", "melt, quench and vibrations of the glass with PET-MAD, 6 runs (93 atoms): 1,016 to 1,353 s each on 4 vCPUs (AMD EPYC).", "r²SCAN relaxation of the glass in the DFT code, 6 runs (93 atoms): 208 to 926 s each on 16 vCPUs (Intel Xeon).", "levels of the glass in the DFT code, once with HSE06 and twice with dielectric-dependent PBE0, 6 runs (93 atoms): 450 to 1,566 s each on 16 vCPUs (Intel Xeon).", "melt and quench of the insulator on the channel with PET-MAD, 10 runs (261 atoms): 1,028 to 2,006 s each on 16 vCPUs (AMD EPYC).", "r²SCAN relaxation of the stack in the DFT code, 10 runs (357 atoms): 230 to 649 s each on 16 vCPUs (Intel Xeon)."]}